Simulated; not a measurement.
{"formula": "Ni3Sn4", "space_group": "C2/m", "property": "lattice thermal conductivity", "of": {"temperature_K": 600}, "method": {"name": "the phonons' Boltzmann equation with three-phonon, four-phonon and isotope scattering but none by electrons, and wave-like tunnelling between branches, on forces from r²SCAN", "program": "The DFT code, phono3py 4.13 and FourPhonon 1.3, with our own scripts for the force constants", "known_error": "In our test on six metals, against the lattice's part in published calculations that have the electrons' scattering, three came within 15% and three were about 2 to 4 times too high, and four carbides and nitrides that we checked for their high values were 4 to 9 times too high."}, "notes": ["The conductivity is a mean over directions, for the perfect lattice as it is at 0 K, whether or not that survives to this temperature.", "The force constants were fitted to the forces in 206 randomly displaced supercells, without the long-range forces of Born charges, which need a gap.", "In r²SCAN the crystal has no gap, or one of under 0.1 eV. Heat that electrons carry, which is most of a good metal's, is left out, and so is their scattering of phonons. In our test, InAs, InSb and black phosphorus, whose calculated gaps are under 0.1 eV, came within 13% of their measured conductivities. Cu, TiC and θ-TaN came within 15% of the lattice's part in published calculations that have that scattering, but W was 4 times as high. Al was about 2 to 3.5 times as high as published even without it.", "The strongest bonds set the cubic forces' share, which says little of a loosely held atom.", "The carriers' medians are weighted by the heat that each mode carries, and that of the free path needn't be the product of the other two. These medians follow whichever modes still carry the heat, so more scattering can raise them.", "Branches are counted from the lowest at each wavevector.", "The phonons' mesh has 1,650 wavevectors, and a listed mode's share of the heat is that of all its equivalent wavevectors together. The modes nearest Γ also stand for the longer waves that the mesh misses, so their shares, and those of the lowest frequencies, depend on the mesh.", "Tunnelling between branches is in the conductivity, and is left out of the shares of the heat and of the medians. Tunnelling isn't calculated again for any figure in grains, with one isotope or without four-phonon scattering.", "The grains' walls are taken to scatter every phonon.", "The heat capacity and the diffusivity too are the vibrations' alone.", "The supercells' electrons are smeared by 0.2 eV, which weakens any anomaly that comes from the Fermi surface.", "Wavevectors q are in the reciprocal axes of the conventional cell.", "The values leave out spin–orbit coupling.", "The remaining notes are on the crystal's structure and ground state.", "r²SCAN puts grey tin, the reference for Sn, about 0.1 eV per atom too far below white tin, the metal (against the real difference in Mehl et al., arXiv:2010.07168). So a metal's formation energy can be about 0.1 eV too high for each Sn atom, as our fit to measured intermetallics also finds, with a wide scatter. That changes its energy above the hull only where elemental Sn is a competing phase."], "caution": "Some of these results are doubtful; see the notes after them.", "structure": {"cell": {"a": 12.183, "b": 4.059, "c": 5.2, "beta": 105.06}, "sites": [["Ni", "2a", 0, 0, 0], ["Ni", "4i", 0.2154, 0, 0.3364], ["Sn", "4i", 0.1722, 0, 0.8128], ["Sn", "4i", 0.4274, 0, 0.6864]], "relaxed_in": "r²SCAN", "starting_structure": "a measured one from the Crystallography Open Database"}, "values": {"conductivity_W_per_m_K": 2.0, "conductivity_by_axis_W_per_m_K": {"a": 1.9, "b": 2.1, "c": 2.1}, "principal_conductivities_W_per_m_K": [1.7, 2.1, 2.1], "isotopically_pure_conductivity_W_per_m_K": 2.0, "conductivity_in_100_nm_grains_W_per_m_K": 1.6, "lattice_thermal_diffusivity_mm2_per_s": 0.86, "isochoric_heat_capacity_MJ_per_m3_K": 2.31, "heat_carriers": {"median_free_path_nm": 13, "median_speed_km_per_s": 2.3, "median_lifetime_ps": 4.9, "percent_of_heat_capacity_that_carries_half_the_heat": 1.0}, "frequency_below_which_heat_is_carried_cm-1": {"50%": 54, "90%": 120}, "percent_of_heat_by_frequency_cm-1": {"0 to 20": 9, "20 to 40": 26, "40 to 60": 23, "60 to 80": 17, "80 to 100": 7, "100 to 120": 7, "120 to 140": 5, "140 to 160": 2, "over 160": 3}, "percent_of_heat_by_branch": {"1": 23, "2": 25, "3": 29, "4": 2, "5": 3, "6": 2, "7 to 21": 15}, "modes_that_carry_the_most_heat": [{"branch": 3, "at": "q = (1/5, 0, 0)", "equivalent_wavevectors": 2, "frequency_cm-1": 26, "speed_km_per_s": 4.6, "lifetime_ps": 32, "percent_of_heat": 2.8}, {"branch": 3, "at": "q = (0, 1/15, 0)", "equivalent_wavevectors": 2, "frequency_cm-1": 25, "speed_km_per_s": 4.5, "lifetime_ps": 30, "percent_of_heat": 2.4}, {"branch": 3, "at": "q = (0, 1/15, 1/11)", "equivalent_wavevectors": 4, "frequency_cm-1": 39, "speed_km_per_s": 4.7, "lifetime_ps": 13, "percent_of_heat": 2.1}, {"branch": 3, "at": "q = (0, 0, 1/11)", "equivalent_wavevectors": 2, "frequency_cm-1": 27, "speed_km_per_s": 4.5, "lifetime_ps": 18, "percent_of_heat": 1.6}, {"branch": 3, "at": "q = (1/5, 1/15, −1/11)", "equivalent_wavevectors": 4, "frequency_cm-1": 41, "speed_km_per_s": 4.5, "lifetime_ps": 11, "percent_of_heat": 1.6}, {"branch": 3, "at": "q = (1/5, 1/15, 0)", "equivalent_wavevectors": 4, "frequency_cm-1": 36, "speed_km_per_s": 4.4, "lifetime_ps": 10, "percent_of_heat": 1.4}, {"branch": 2, "at": "q = (1/5, 1/15, 0)", "equivalent_wavevectors": 4, "frequency_cm-1": 22, "speed_km_per_s": 2.9, "lifetime_ps": 22, "percent_of_heat": 1.3}, {"branch": 1, "at": "q = (0, 1/15, 0)", "equivalent_wavevectors": 2, "frequency_cm-1": 12, "speed_km_per_s": 2.2, "lifetime_ps": 62, "percent_of_heat": 1.2}], "heat_capacity_weighted_anharmonic_linewidth_percent_of_frequency": 4.0, "cubic_forces_at_classical_thermal_displacements_percent_of_harmonic": 29, "four_phonon_percent_of_heat_carrying_phonons_scattering": 11, "tunnelling_percent_of_conductivity": 11}, "ground_state": {"method": "r²SCAN", "program": "dft", "energy_above_hull_meV_per_atom": 7, "magnetic_order": "none"}, "notes_on_the_results": {"notes": ["The direction of the lowest principal value lies 23° from the normal to b and c.", "The conductivity would be 13% higher without four-phonon scattering, and unchanged in the relaxation-time approximation.", "Our own correction for the longest sound waves, which phono3py's mesh samples poorly, gives 10% of the conductivity.", "At 600 K its phonons are strongly damped. Heat then also shifts their frequencies, which is left out, and can change the value by a third or more.", "A separate calculation of its harmonic spectrum, by frozen waves, found no imaginary mode at its own wavevectors."]}, "run_times": {"this_property": ["Drawing of randomly displaced supercells: 1 s on 4 vCPUs (Intel Xeon).", "r²SCAN single point, 210 runs: from 13 s (21 atoms, 40 k-points) to 2.5 min (35 atoms, 3×3×3 k-mesh) on 16 vCPUs, summing to 2.0 h.", "phono3py and FourPhonon, phonon Boltzmann transport with three-phonon scattering and randomly sampled four-phonon processes, after a fit of force constants to given forces (7 atoms, 1,650 three-phonon q-points): 5.6 min on 16 vCPUs (AMD EPYC).", "Together these used 34 vCPU-hours."]}}